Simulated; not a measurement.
{"formula": "HfRhIrPt", "space_group": "Pmmm", "property": "plasma frequency and Fermi velocity", "method": {"name": "r²SCAN", "program": "The DFT code and BoltzTraP2 26.3.1", "known_error": "In our tests on 28 metals, its plasma frequencies missed the measured ones by 13% in the median and were mostly too high, most of all in the magnets Fe and FeSn, at 1.7 and 2.6 times the measured."}, "notes": ["BoltzTraP2 interpolated the bands from 510 irreducible k-points. The sums over the Fermi surface are at 300 K, without spin–orbit coupling. The plasma frequency is Drude's, unscreened. All electrons are taken to have one mean free path λ, which isn't calculated. Correlations that make electrons heavier are left out."], "structure": {"cell": {"a": 3.892, "b": 3.97, "c": 3.987}, "sites": [["Hf", "1a", 0, 0, 0], ["Rh", "1d", 0.5, 0, 0.5], ["Ir", "1f", 0.5, 0.5, 0], ["Pt", "1g", 0, 0.5, 0.5]], "relaxed_in": "r²SCAN", "starting_structure": "a calculated one from the Alexandria database"}, "values": {"plasma_frequency_eV": 5.48, "rms_fermi_velocity_1e5_m_per_s": 6.18, "resistivity_times_mean_free_path_1e-16_ohm_m2": 10.5, "lowest_plasma_frequency_eV": 5.25, "highest_plasma_frequency_eV": 5.73, "resistivity_times_mean_free_path_along_best_axis_1e-16_ohm_m2": 9.69, "resistivity_times_mean_free_path_along_worst_axis_1e-16_ohm_m2": 11.5}, "ground_state": {"method": "r²SCAN", "program": "dft", "energy_above_hull_meV_per_atom": 10, "magnetic_order": "none"}, "notes_on_the_results": {"notes": ["The plasma frequency is 5.73 eV along c, 5.46 along b and 5.25 along a, with a root mean square of 5.48. On their own k-mesh, these sums have 0.46 states per eV and atom at the Fermi level.", "The resistivity times λ is 9.69 × 10⁻¹⁶ Ω m² along c, 10.5 along b and 11.5 along a, with a harmonic mean of 10.5."]}, "run_times": {"this_property": ["r²SCAN single point with band energies, 3 runs (4 atoms, 686 k-points): from 14 s (bands at 205 k-points) to 34 s (bands at 510 k-points) on 4 vCPUs (AMD EPYC), summing to 64 s.", "BoltzTraP2, band interpolation and Boltzmann transport, 2 runs (4 atoms, 5 bands): 10 s (205 irreducible k-points) and 12 s (510 irreducible k-points) on 4 vCPUs (AMD EPYC).", "Together these used 5.7 vCPU-minutes."]}}